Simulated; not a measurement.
{"formula": "Ca2NiN2", "space_group": "C2/m", "property": "band gap", "method": {"name": "HSE06, without phonons or spin–orbit coupling", "program": "dft", "known_error": "In our tests on 44 magnetic insulators of 3d metals, HSE06 missed the measured gap, mostly an edge of absorption, by 0.7 eV on average, and was usually too wide."}, "notes": ["HSE06's band edges were sought on its k-mesh, at points where the ground state's bands lie at or near their edges, and where its own levels pointed to a narrower gap. So a place that symmetry doesn't fix is usually taken from those bands, and is only rough.", "HSE06 can open a false gap in a magnetic chalcogenide, pnictide or intermetallic compound of V, Cr, Fe, Co or Ni that is really a metal, or make a real gap far too wide: in one of our tests three times the measured one.", "Coordinates of k are in the reciprocal axes of the conventional cell."], "caution": "The crystal's structure or ground state is in some doubt; see the notes after the results.", "values": {"band_gap_eV": 1.45, "gap_type": "indirect", "valence_top_at": "zone-boundary point k = (0, 0, 0.5)", "conduction_bottom_at": "zone-boundary point k = (0.5, 0.5, 0)", "least_direct_gap_eV": 1.86, "least_direct_gap_at": "near k = (0.91, 0, −0.51)", "sizes_of_the_largest_moments_within_atomic_spheres_μB": {"Ni": 0.93, "N": 0.11}}, "structure": {"cell": {"a": 10.711, "b": 4.919, "c": 6.774, "beta": 122.44}, "sites": [["Ca", "4i", 0.0448, 0, 0.2706], ["Ca", "4i", 0.3204, 0, 0.907], ["Ni", "4i", 0.3754, 0, 0.3728], ["N", "4i", 0.1872, 0, 0.1089], ["N", "4i", 0.4729, 0, 0.6933]], "relaxed_in": "r²SCAN", "starting_structure": "a calculated one from the Materials Project"}, "ground_state": {"method": "r²SCAN", "program": "dft", "energy_above_hull_meV_per_atom": 121, "band_gap_eV": 0.0, "magnetic_order": "antiferromagnetic"}, "notes_on_the_results": {"notes": ["The structure was relaxed as a metal's, since r²SCAN leaves it no gap.", "The remaining notes are on the crystal's structure and ground state.", "The crystal lies 121 meV per atom above another structure of this formula, a measured one (COD 7129000) in space group I4/mmm.", "Only some starts reach its moments, and DFT often gives such a metal moments that the real one lacks, so this one's may not be real.", "The ground state's bands, in r²SCAN, touch or overlap only slightly, and that functional can close a real gap."]}, "run_times": {"this_property": ["HSE06 single point with band energies, 5 runs (10 atoms, 108 k-points, spin-polarised): from 54 s (bands at 14 k-points) to 85 s (bands at 15 k-points) on 16 vCPUs (AMD EPYC), summing to 6.3 min."]}}